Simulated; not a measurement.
{"formula": "Nd4InSbS9", "space_group": "P4_32_12", "property": "the gap in a hybrid made for molecules, with unscreened exchange at long range", "method": {"name": "a long-range corrected hybrid, starting from the crystal as relaxed in r²SCAN", "program": "dft", "settings": {"hybrid": "CAM-B3LYP"}, "run_in": "CAM-B3LYP", "as_run": ["The DFT code calculated the crystal as relaxed in r²SCAN, with no atom moved, in CAM-B3LYP, which has 19% exact exchange at short range and 65% at long range, with parameters fitted to molecules."], "in_general": "CAM-B3LYP (Yanai et al., 2004) and LC-ωPBE (Vydrov and Scuseria, 2006) lack a crystal's screening. Spin–orbit coupling and zero-point motion are left out. Allowing for those, in our tests CAM-B3LYP's gaps were 1 to 3 eV too wide in semiconductors and main-group oxides, and LC-ωPBE's 4 to 5, reaching 5 and 7 with partly filled d shells. CAM-B3LYP was within about 1 eV in alkali halides and alkaline-earth fluorides. The DFT code gives the levels and the moments. Our own scripts find the band edges, taking levels between the k-mesh's points from a like hybrid of shorter range.", "caveats": ["The 4f electrons of Nd are held in the core, so these bands lack their levels, some of which may really lie inside a gap.", "Our PAW files hold the 4f electrons of Nd in the core, as those of a trivalent ion, so its 4f moments and levels are left out unless a method treats that shell by name."]}, "notes": ["The DFT code calculated the crystal as relaxed in r²SCAN, with no atom moved, in CAM-B3LYP, which has 19% exact exchange at short range and 65% at long range, with parameters fitted to molecules.", "The 4f electrons of Nd are held in the core, so these bands lack their levels, some of which may really lie inside a gap."], "values": {"band_gap_by_CAM-B3LYP_in_eV": 5.9}, "structure": {"cell": {"a": 10.209, "c": 28.038}, "sites": [["Nd", "8b", -0.0006, 0.2346, 0.3007], ["Nd", "8b", 0.0099, 0.3482, 0.4476], ["Nd", "8b", 0.057, 0.7262, 0.5934], ["Nd", "8b", 0.0599, 0.2748, 0.5892], ["In", "8b", 0.0118, 0.7951, 0.4537], ["Sb", "8b", 0.0093, 0.1368, 0.8065], ["S", "4a", 0.1949, 0.1949, 0], ["S", "4a", 0.8189, 0.8189, 0], ["S", "8b", -0.0017, 0.4968, 0.7821], ["S", "8b", 0.0048, 0.6013, 0.4016], ["S", "8b", 0.0042, 0.9854, 0.398], ["S", "8b", 0.0133, 0.1729, 0.7119], ["S", "8b", 0.0213, 0.812, 0.7], ["S", "8b", 0.1755, 0.7015, 0.8737], ["S", "8b", 0.1881, 0.2984, 0.3721], ["S", "8b", 0.1974, 0.7987, 0.9928]], "relaxed_in": "r²SCAN", "starting_structure": "a measured one from the Crystallography Open Database"}, "notes_on_the_results": {"notes": ["Band gap (CAM-B3LYP): 5.90 eV, direct, at Γ. r²SCAN's own gap is 2.59 eV, and direct."]}, "run_times": {"this_calculation": ["CAM-B3LYP single point (120 atoms, 4 k-points): 86 min on 32 vCPUs (AMD EPYC).", "The DFT code, double-range-separated hybrid single point with band energies (120 atoms, 4 k-points, bands at 1 k-point): 53 min on 32 vCPUs (AMD EPYC).", "Together these used 74 vCPU-hours."]}}